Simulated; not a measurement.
{"material": "amorphous Be₀.₉Ti₀.₁O₁.₁ on monolayer WSe₂", "family": "amorphous insulators on monolayer channels", "design": {"channel": "WSe2", "host": "Be", "guest": "Ti", "share": 0.1, "nitrogen": 0}, "what": "one periodic stack of amorphous Be₀.₉Ti₀.₁O₁.₁ and monolayer WSe₂, with two interfaces", "formula": "Be72Ti8W12H8O92Se24", "method": "A stack is periodic, with one perfect trigonal prismatic sheet of 12 formula units between the two faces of a film of the insulator. The film was melted and quenched alone by the learned potential PET-MAD, with every mass set to 25 u, and four hydrogens on each face, which extra anions balance (two H₂O in an oxide). Restraints kept it within 21 Å, the anions apart, and each hydrogen on an anion near its face. That potential, with D3's dispersion, laid the sheet on the film and set the stack's height. Then r²SCAN+rVV10 relaxed its atoms for up to about eight steps at Γ, and r²SCAN at one other k-point lined up the sheet and the film's middle by the potentials at their atoms. The insulator's edges are medians over 6 cells of the glass alone, which PET-MAD quenched and r²SCAN relaxed. They are from PBE0 with 1/ε∞ of exact exchange, in one snapshot of PET-MAD's zero-point and 300 K vibrations. The sheet is cut from the 2H crystal, as r²SCAN+rVV10 relaxes that. Its edges are the free sheet's in HSE06, each moved as spin–orbit coupling moves r²SCAN's. The code is our DFT code, but for the crystal, the spin–orbit shifts and the glass's ε∞, which are VASP's.", "check_against_measurements": {"summary": "This method failed its check, against 20 barriers for holes by photoemission on MoS₂ and WS₂ of one or more layers. A change of insulator was 1.31 eV off (root mean square), where 0.5 was allowed and predicting no change gives 1.28. The values were 1.0 eV off, and the worst, one each of TiO₂ and ZnO, 2.5 eV. Three changes of channel on silica were 0.95 eV off, against 0.57. Six conduction edges by internal photoemission were from 0.4 eV too low to 1.4 eV too high. These figures are from before hydrogen was tethered to the anions in the melt. The channel's gap, which the barrier for electrons subtracts, is unchecked, as are the density, the permittivity and the bonds.", "properties": {}}, "caveats": ["The barriers rest on the dipoles of the film's faces, which the potential and the assumed amount of hydrogen set, and the standard errors leave that out. The potential feels no long-range field, and nothing keeps a film unpolarised. So a stack's barriers are for the film's middle, between faces whose own can differ by 2 eV. An insulator that is grown on a sheet may meet it quite differently, and its screening of the sheet's gap isn't included.", "A stack has a gap if r²SCAN gives it over 0.3 eV at its one k-point. The others are averaged in, and the mean is unsound if they are the majority.", "By our own rule, a cell is partly crystallised if its cations' strongest Bragg peak is over half a perfect crystal's. Glassy ones have 0.15 to 0.4 of it, and some lie between.", "The hybrid's gaps of these glasses can miss those of real films by about 2 eV either way. Silica's is 9.9 eV against a measured 8.9 (Afanas'ev and Stesmans, 2000).", "The quick quench leaves defects in some films, such as molecules of water, or silicon with under four anions."], "this_stack": {"electron_barrier_ev": 2.253, "hole_barrier_ev": 2.661, "r2scan_gap_at_one_k_point_ev": 2.296}, "mean_of_all_stacks": {"electron_barrier_ev": 1.904, "hole_barrier_ev": 3.011, "percent_with_a_gap": 100.0}, "partly_crystallised": false, "strongest_bragg_peak_of_the_cations": 0.213, "closest_pair_across_without_hydrogen": {"atoms": "Se–O", "angstrom": 3.08}, "hydrogens_on_no_anion": 0, "oxygens_with_two_or_more_hydrogens": 1, "quench_ps": 15.6, "structure_from_learned_potential": {"lattice_angstrom": [[11.424, 0.0, 0.0], [-5.712, 9.894, 0.0], [0.0, 0.0, 24.873]], "sites_fractional": [["W", 0.1735, 0.6745, 0.0704], ["Se", 0.8417, 0.3401, 0.0027], ["Se", 0.84, 0.3404, 0.1371], ["W", 0.3411, 0.008, 0.0693], ["Se", 0.0083, 0.6743, 0.0027], ["Se", 0.0074, 0.674, 0.1372], ["W", 0.1741, 0.1739, 0.0704], ["Se", 0.8412, 0.8412, 0.003], ["Se", 0.8413, 0.8409, 0.1373], ["W", 0.3411, 0.5057, 0.071], ["Se", 0.0077, 0.1736, 0.0034], ["Se", 0.0073, 0.1729, 0.1377], ["W", 0.5081, 0.8422, 0.0694], ["Se", 0.1746, 0.5062, 0.0058], ["Se", 0.1726, 0.5061, 0.137], ["W", 0.5062, 0.3392, 0.0697], ["Se", 0.1735, 0.0075, 0.003], ["Se", 0.1747, 0.0069, 0.1366], ["W", 0.6753, 0.6759, 0.0699], ["Se", 0.3402, 0.3403, 0.0033], ["Se", 0.3411, 0.3395, 0.1377], ["W", 0.841, 0.0072, 0.0702], ["Se", 0.5066, 0.6729, 0.0034], ["Se", 0.5072, 0.6762, 0.1363], ["W", 0.6745, 0.1742, 0.0697], ["Se", 0.3401, 0.8398, 0.0027], ["Se", 0.3411, 0.8418, 0.1355], ["W", 0.8428, 0.5073, 0.0695], ["Se", 0.5081, 0.1741, 0.0026], ["Se", 0.5073, 0.1734, 0.1366], ["W", 0.0071, 0.8403, 0.07], ["Se", 0.6743, 0.5074, 0.0033], ["Se", 0.6756, 0.5077, 0.1344], ["W", 0.0054, 0.3381, 0.0706], ["Se", 0.6753, 0.0078, 0.0028], ["Se", 0.6738, 0.0076, 0.1369], ["O", 0.8423, 0.5522, 0.4332], ["Be", 0.8715, 0.2062, 0.7204], ["Be", 0.3136, 0.297, 0.7026], ["Be", 0.8764, 0.0671, 0.6313], ["Ti", 0.5356, 0.7774, 0.729], ["Be", 0.6504, 0.0293, 0.778], ["O", 0.568, 0.4357, 0.4143], ["O", 0.7188, 0.9246, 0.4893], ["Be", 0.5742, 0.3386, 0.6611], ["O", 0.992, 0.778, 0.3707], ["O", 0.4093, 0.2651, 0.6603], ["Be", 0.3785, 0.4899, 0.7675], ["O", 0.3136, 0.9221, 0.2522], ["O", 0.0334, 0.1793, 0.6144], ["O", 0.8499, 0.7795, 0.7358], ["O", 0.2097, 0.071, 0.6128], ["Be", 0.3432, 0.2303, 0.6001], ["Be", 0.4139, 0.6333, 0.5608], ["O", 0.5735, 0.7077, 0.4409], ["O", 0.3975, 0.3373, 0.331], ["O", 0.9767, 0.0324, 0.7782], ["O", 0.0998, 0.4883, 0.6841], ["O", 0.7588, 0.2421, 0.3699], ["O", 0.3628, 0.4779, 0.4076], ["Be", 0.5137, 0.0679, 0.7046], ["O", 0.4154, 0.5458, 0.2587], ["O", 0.3763, 0.8031, 0.3317], ["O", 0.3741, 0.752, 0.4443], ["O", 0.3463, 0.1666, 0.2666], ["Be", 0.2587, 0.6333, 0.6453], ["Ti", 0.0794, 0.2538, 0.5481], ["O", 0.2666, 0.3932, 0.6766], ["Be", 0.717, 0.7866, 0.4722], ["Be", 0.6067, 0.1411, 0.369], ["O", 0.0751, 0.0161, 0.4267], ["Be", 0.8046, 0.951, 0.3773], ["Be", 0.1545, 0.9277, 0.4532], ["O", 0.8563, 0.3714, 0.6204], ["Be", 0.0926, 0.0889, 0.6431], ["Ti", 0.6665, 0.6103, 0.5893], ["Be", 0.5301, 0.8386, 0.3247], ["O", 0.2731, 0.9362, 0.4132], ["Be", 0.1233, 0.3571, 0.6888], ["O", 0.8075, 0.1439, 0.7805], ["O", 0.396, 0.539, 0.5106], ["O", 0.1158, 0.2665, 0.3842], ["O", 0.8443, 0.3423, 0.7185], ["O", 0.2056, 0.7506, 0.7635], ["O", 0.926, 0.6019, 0.7558], ["O", 0.5903, 0.119, 0.7594], ["O", 0.6505, 0.3993, 0.5016], ["O", 0.7822, 0.1751, 0.4742], ["Be", 0.2271, 0.8936, 0.7411], ["O", 0.1686, 0.47, 0.3119], ["Be", 0.0067, 0.7212, 0.5274], ["Be", 0.539, 0.4854, 0.7367], ["Be", 0.4666, 0.4485, 0.3755], ["O", 0.0552, 0.7737, 0.47], ["O", 0.2118, 0.0327, 0.5089], ["O", 0.7718, 0.3628, 0.8114], ["Be", 0.0538, 0.0558, 0.2969], ["Be", 0.1365, 0.3236, 0.3268], ["O", 0.5068, 0.7897, 0.5566], ["Be", 0.9566, 0.8876, 0.3926], ["Be", 0.2532, 0.0169, 0.2615], ["O", 0.0824, 0.8122, 0.5768], ["O", 0.2195, 0.2797, 0.4806], ["O", 0.9342, 0.4437, 0.3074], ["O", 0.2289, 0.754, 0.6429], ["Be", 0.0858, 0.5503, 0.3282], ["O", 0.3494, 0.6665, 0.7029], ["Be", 0.952, 0.4597, 0.6687], ["O", 0.0354, 0.4796, 0.7968], ["Be", 0.7317, 0.239, 0.7728], ["O", 0.4281, 0.9773, 0.5952], ["Ti", 0.275, 0.7787, 0.3945], ["Be", 0.5475, 0.3319, 0.4557], ["Be", 0.7155, 0.493, 0.3967], ["Be", 0.2889, 0.2555, 0.2884], ["Ti", 0.8239, 0.625, 0.7029], ["O", 0.0376, 0.6839, 0.8495], ["O", 0.5159, 0.9319, 0.6801], ["O", 0.8722, 0.0876, 0.4112], ["O", 0.3051, 0.6755, 0.2388], ["O", 0.1383, 0.2129, 0.2868], ["Be", 0.2884, 0.1008, 0.6743], ["Be", 0.6657, 0.9671, 0.6542], ["O", 0.5727, 0.878, 0.7865], ["O", 0.5035, 0.5607, 0.6107], ["O", 0.0967, 0.8784, 0.7678], ["Be", 0.4459, 0.693, 0.2352], ["Be", 0.4348, 0.5834, 0.4523], ["Be", 0.1197, 0.1036, 0.4799], ["O", 0.9739, 0.322, 0.5432], ["O", 0.1085, 0.6278, 0.3897], ["O", 0.4508, 0.2103, 0.5629], ["O", 0.5933, 0.2016, 0.6585], ["Be", 0.8125, 0.1861, 0.4144], ["Be", 0.0186, 0.111, 0.3916], ["Be", 0.8453, 0.071, 0.4774], ["O", 0.0563, 0.2598, 0.8342], ["Be", 0.6544, 0.7351, 0.3858], ["Be", 0.9903, 0.6741, 0.4189], ["O", 0.1829, 0.1394, 0.7014], ["O", 0.8851, 0.5759, 0.5424], ["Be", 0.7076, 0.5597, 0.3041], ["O", 0.6738, 0.2158, 0.5586], ["O", 0.2612, 0.5031, 0.7914], ["O", 0.1287, 0.5034, 0.8822], ["O", 0.7276, 0.4564, 0.3386], ["Ti", 0.2018, 0.595, 0.7452], ["Be", 0.6562, 0.1305, 0.507], ["Be", 0.5297, 0.133, 0.5979], ["O", 0.7862, 0.7129, 0.6425], ["O", 0.596, 0.4686, 0.2545], ["Be", 0.1706, 0.9642, 0.5673], ["Be", 0.8026, 0.3782, 0.3406], ["Be", 0.1243, 0.4187, 0.8269], ["Be", 0.4195, 0.0723, 0.409], ["Be", 0.4761, 0.906, 0.5554], ["O", 0.5245, 0.6117, 0.7513], ["Be", 0.541, 0.6465, 0.2938], ["O", 0.9471, 0.993, 0.3423], ["O", 0.5393, 0.0137, 0.4047], ["O", 0.0992, 0.9541, 0.2734], ["O", 0.6695, 0.4377, 0.605], ["O", 0.5308, 0.9897, 0.5033], ["Be", 0.0908, 0.7288, 0.624], ["Be", 0.3693, 0.8979, 0.65], ["Be", 0.233, 0.3476, 0.4224], ["Be", 0.7971, 0.5108, 0.4912], ["O", 0.7425, 0.9706, 0.5976], ["Be", 0.6719, 0.8628, 0.552], ["O", 0.9867, 0.0993, 0.508], ["O", 0.6431, 0.8755, 0.3677], ["Be", 0.9752, 0.9015, 0.7656], ["O", 0.9471, 0.6011, 0.6496], ["Be", 0.0358, 0.1016, 0.7222], ["Be", 0.8414, 0.5028, 0.5998], ["Ti", 0.5533, 0.8878, 0.4475], ["Be", 0.3268, 0.3902, 0.5195], ["O", 0.2895, 0.3298, 0.5767], ["O", 0.686, 0.8561, 0.6891], ["O", 0.1181, 0.6944, 0.2914], ["Ti", 0.0084, 0.7703, 0.2986], ["Be", 0.2776, 0.5445, 0.271], ["Be", 0.0562, 0.7291, 0.7846], ["O", 0.3999, 0.3695, 0.7553], ["O", 0.6519, 0.4697, 0.7085], ["O", 0.4873, 0.1552, 0.3527], ["O", 0.5631, 0.7861, 0.2727], ["Be", 0.8956, 0.4533, 0.7708], ["Be", 0.0569, 0.5607, 0.8502], ["O", 0.8051, 0.8228, 0.4133], ["Be", 0.7528, 0.2499, 0.6619], ["O", 0.7892, 0.1292, 0.6684], ["O", 0.2884, 0.564, 0.5997], ["O", 0.0205, 0.2362, 0.7239], ["Be", 0.4399, 0.2306, 0.3185], ["O", 0.7111, 0.7307, 0.5341], ["O", 0.4475, 0.1777, 0.4567], ["O", 0.6128, 0.6186, 0.3394], ["Be", 0.838, 0.2927, 0.5674], ["Be", 0.818, 0.8453, 0.682], ["Be", 0.333, 0.4599, 0.6209], ["Be", 0.276, 0.7715, 0.2751], ["Be", 0.9517, 0.1514, 0.7921], ["O", 0.8437, 0.6692, 0.2744], ["O", 0.3341, 0.9968, 0.6989], ["Be", 0.6118, 0.3255, 0.555], ["Be", 0.3722, 0.1315, 0.5095], ["O", 0.9437, 0.9923, 0.6697], ["H", 0.4096, 0.9798, 0.2485], ["H", 0.509, 0.4686, 0.2534], ["H", 0.9219, 0.4933, 0.2788], ["H", 0.6351, 0.4916, 0.2187], ["H", 0.1195, 0.2294, 0.8414], ["H", 0.0812, 0.7546, 0.8755], ["H", 0.1627, 0.5104, 0.918], ["H", 0.7025, 0.3859, 0.8155]]}, "structure_after_r2scan": {"lattice_angstrom": [[11.424, 0.0, 0.0], [-5.712, 9.894, 0.0], [0.0, 0.0, 24.873]], "sites_fractional": [["W", 0.2396, 0.6883, 0.0671], ["Se", 0.9051, 0.3536, 0.999], ["Se", 0.9058, 0.3535, 0.134], ["W", 0.4064, 0.0211, 0.0665], ["Se", 0.0732, 0.6874, 0.9996], ["Se", 0.0731, 0.6874, 0.1345], ["W", 0.2386, 0.188, 0.0663], ["Se", 0.9058, 0.8536, 0.9992], ["Se", 0.9058, 0.8543, 0.1341], ["W", 0.4072, 0.5202, 0.0668], ["Se", 0.0719, 0.1868, 0.9988], ["Se", 0.0719, 0.1868, 0.1339], ["W", 0.5725, 0.8542, 0.0663], ["Se", 0.2405, 0.5209, 0.001], ["Se", 0.2379, 0.5184, 0.133], ["W", 0.5715, 0.353, 0.0665], ["Se", 0.2386, 0.0203, 0.9996], ["Se", 0.2385, 0.0212, 0.1331], ["W", 0.7395, 0.6886, 0.0666], ["Se", 0.4059, 0.3539, 0.9991], ["Se", 0.405, 0.3531, 0.1339], ["W", 0.9062, 0.0204, 0.0664], ["Se", 0.5728, 0.6875, 0.9994], ["Se", 0.5722, 0.6879, 0.134], ["W", 0.7389, 0.1878, 0.0665], ["Se", 0.4057, 0.8541, 0.9993], ["Se", 0.4068, 0.8551, 0.1336], ["W", 0.9075, 0.5206, 0.0666], ["Se", 0.5723, 0.1873, 0.9992], ["Se", 0.5723, 0.1874, 0.134], ["W", 0.0715, 0.853, 0.0667], ["Se", 0.7397, 0.5209, 0.9998], ["Se", 0.7402, 0.5209, 0.1326], ["W", 0.0706, 0.3519, 0.0663], ["Se", 0.7392, 0.021, 0.9993], ["Se", 0.7394, 0.0209, 0.1335], ["O", 0.8281, 0.5498, 0.4333], ["Be", 0.8564, 0.2013, 0.7219], ["Be", 0.2992, 0.293, 0.7039], ["Be", 0.8604, 0.0611, 0.6326], ["Ti", 0.5206, 0.7724, 0.7301], ["Be", 0.6345, 0.0242, 0.7796], ["O", 0.5554, 0.4327, 0.4139], ["O", 0.7025, 0.9198, 0.4897], ["Be", 0.5596, 0.3348, 0.6621], ["O", 0.9788, 0.7752, 0.3711], ["O", 0.3946, 0.2613, 0.6612], ["Be", 0.3634, 0.4858, 0.7678], ["O", 0.3033, 0.9209, 0.25], ["O", 0.0175, 0.1733, 0.6157], ["O", 0.8333, 0.7738, 0.7375], ["O", 0.1948, 0.0663, 0.6139], ["Be", 0.3285, 0.2265, 0.601], ["Be", 0.3926, 0.6314, 0.5589], ["O", 0.5594, 0.7021, 0.4403], ["O", 0.3862, 0.3351, 0.3298], ["O", 0.9612, 0.0267, 0.7799], ["O", 0.0836, 0.4823, 0.6858], ["O", 0.7481, 0.2436, 0.3711], ["O", 0.3477, 0.4685, 0.4091], ["Be", 0.499, 0.0638, 0.7058], ["O", 0.4097, 0.5534, 0.2585], ["O", 0.3656, 0.8048, 0.3321], ["O", 0.3595, 0.7519, 0.4441], ["O", 0.3377, 0.1664, 0.2647], ["Be", 0.2478, 0.6316, 0.6464], ["Ti", 0.0637, 0.2472, 0.5494], ["O", 0.2522, 0.3898, 0.6782], ["Be", 0.7017, 0.782, 0.4728], ["Be", 0.5957, 0.1422, 0.3694], ["O", 0.0629, 0.0135, 0.4275], ["Be", 0.7921, 0.9487, 0.3784], ["Be", 0.1421, 0.9249, 0.4538], ["O", 0.8424, 0.3665, 0.6216], ["Be", 0.0775, 0.0837, 0.6445], ["Ti", 0.6515, 0.605, 0.5905], ["Be", 0.52, 0.8429, 0.3257], ["O", 0.2608, 0.9356, 0.4136], ["Be", 0.1085, 0.3524, 0.6905], ["O", 0.792, 0.1382, 0.7819], ["O", 0.3816, 0.5344, 0.5113], ["O", 0.1021, 0.2631, 0.3846], ["O", 0.8286, 0.3371, 0.7201], ["O", 0.1918, 0.7465, 0.7648], ["O", 0.9118, 0.5972, 0.7571], ["O", 0.5748, 0.1139, 0.7607], ["O", 0.6367, 0.3989, 0.5025], ["O", 0.7693, 0.1718, 0.4753], ["Be", 0.2126, 0.8894, 0.7422], ["O", 0.1593, 0.4691, 0.3126], ["Be", 0.9952, 0.7168, 0.5279], ["Be", 0.5248, 0.4808, 0.7386], ["Be", 0.4445, 0.4322, 0.3777], ["O", 0.0432, 0.7704, 0.4705], ["O", 0.1987, 0.0289, 0.51], ["O", 0.7564, 0.3575, 0.8132], ["Be", 0.0432, 0.0544, 0.2973], ["Be", 0.1258, 0.322, 0.3272], ["O", 0.4898, 0.786, 0.5567], ["Be", 0.944, 0.8847, 0.3934], ["Be", 0.244, 0.0164, 0.2595], ["O", 0.0697, 0.8073, 0.5775], ["O", 0.204, 0.2743, 0.4821], ["O", 0.9239, 0.4454, 0.3073], ["O", 0.2146, 0.7493, 0.6445], ["Be", 0.0754, 0.5493, 0.3286], ["O", 0.3347, 0.6608, 0.7043], ["Be", 0.9366, 0.4547, 0.6701], ["O", 0.0201, 0.4751, 0.7991], ["Be", 0.7159, 0.2344, 0.774], ["O", 0.4126, 0.9737, 0.5956], ["Ti", 0.26, 0.7773, 0.3939], ["Be", 0.5353, 0.3308, 0.4563], ["Be", 0.7028, 0.4922, 0.3958], ["Be", 0.2777, 0.2525, 0.2872], ["Ti", 0.8092, 0.6209, 0.704], ["O", 0.0255, 0.6807, 0.8507], ["O", 0.5004, 0.927, 0.6809], ["O", 0.8593, 0.0854, 0.412], ["O", 0.2914, 0.6749, 0.2394], ["O", 0.1278, 0.2118, 0.2871], ["Be", 0.2736, 0.0963, 0.6755], ["Be", 0.6495, 0.9614, 0.6552], ["O", 0.5564, 0.8728, 0.7878], ["O", 0.4904, 0.55, 0.6146], ["O", 0.0815, 0.8733, 0.7681], ["Be", 0.433, 0.6983, 0.2391], ["Be", 0.4232, 0.5763, 0.4527], ["Be", 0.1046, 0.0985, 0.4811], ["O", 0.9621, 0.3197, 0.5445], ["O", 0.0942, 0.6242, 0.3907], ["O", 0.4369, 0.208, 0.5635], ["O", 0.5787, 0.1973, 0.6594], ["Be", 0.8011, 0.1856, 0.4154], ["Be", 0.0052, 0.1081, 0.392], ["Be", 0.8306, 0.0664, 0.4779], ["O", 0.0399, 0.2554, 0.836], ["Be", 0.6447, 0.7332, 0.3856], ["Be", 0.9773, 0.6704, 0.4193], ["O", 0.1683, 0.1355, 0.7028], ["O", 0.8733, 0.5713, 0.5429], ["Be", 0.7016, 0.5636, 0.3031], ["O", 0.6603, 0.2129, 0.5592], ["O", 0.2459, 0.4982, 0.7922], ["O", 0.1161, 0.499, 0.8845], ["O", 0.7162, 0.4564, 0.3377], ["Ti", 0.1854, 0.5899, 0.7462], ["Be", 0.6426, 0.1277, 0.5077], ["Be", 0.5152, 0.1294, 0.5986], ["O", 0.7723, 0.7081, 0.6437], ["O", 0.593, 0.4772, 0.2504], ["Be", 0.1571, 0.9598, 0.5682], ["Be", 0.7925, 0.379, 0.3408], ["Be", 0.1103, 0.4145, 0.8283], ["Be", 0.4071, 0.0716, 0.409], ["Be", 0.46, 0.9033, 0.5553], ["O", 0.511, 0.6077, 0.753], ["Be", 0.5399, 0.6548, 0.2923], ["O", 0.9354, 0.9906, 0.3428], ["O", 0.5286, 0.0143, 0.405], ["O", 0.091, 0.9551, 0.2735], ["O", 0.6572, 0.4338, 0.606], ["O", 0.5167, 0.9875, 0.5036], ["Be", 0.0763, 0.7234, 0.6249], ["Be", 0.3549, 0.8939, 0.6507], ["Be", 0.216, 0.341, 0.4241], ["Be", 0.7839, 0.5087, 0.4916], ["O", 0.7267, 0.9651, 0.5986], ["Be", 0.656, 0.8577, 0.5527], ["O", 0.9709, 0.0932, 0.509], ["O", 0.6309, 0.875, 0.3691], ["Be", 0.9595, 0.8957, 0.7669], ["O", 0.9326, 0.5964, 0.6507], ["Be", 0.0215, 0.0972, 0.724], ["Be", 0.8277, 0.4991, 0.6006], ["Ti", 0.539, 0.8851, 0.4471], ["Be", 0.3106, 0.3852, 0.5209], ["O", 0.2732, 0.3255, 0.578], ["O", 0.6705, 0.8505, 0.69], ["O", 0.1105, 0.6968, 0.2938], ["Ti", 0.0003, 0.7718, 0.2991], ["Be", 0.2668, 0.5437, 0.2708], ["Be", 0.0417, 0.7245, 0.7858], ["O", 0.3853, 0.3653, 0.7566], ["O", 0.6371, 0.4652, 0.7098], ["O", 0.4751, 0.1541, 0.3525], ["O", 0.5545, 0.7941, 0.273], ["Be", 0.8807, 0.4495, 0.7728], ["Be", 0.0451, 0.5579, 0.8522], ["O", 0.7933, 0.8215, 0.4147], ["Be", 0.7375, 0.2446, 0.6628], ["O", 0.774, 0.1241, 0.6697], ["O", 0.2762, 0.5613, 0.6009], ["O", 0.0055, 0.2316, 0.7254], ["Be", 0.4296, 0.2289, 0.3168], ["O", 0.6934, 0.7257, 0.5351], ["O", 0.4344, 0.1769, 0.457], ["O", 0.6172, 0.6306, 0.3363], ["Be", 0.825, 0.29, 0.5682], ["Be", 0.8028, 0.8396, 0.6834], ["Be", 0.3201, 0.4567, 0.6226], ["Be", 0.2661, 0.7733, 0.2756], ["Be", 0.9362, 0.1456, 0.794], ["O", 0.8394, 0.6676, 0.2724], ["O", 0.3193, 0.9929, 0.7], ["Be", 0.5986, 0.3234, 0.5558], ["Be", 0.3589, 0.1294, 0.51], ["O", 0.9289, 0.9864, 0.6714], ["H", 0.3991, 0.9777, 0.2444], ["H", 0.5063, 0.4771, 0.2481], ["H", 0.9096, 0.4968, 0.2799], ["H", 0.6396, 0.507, 0.2163], ["H", 0.1002, 0.2243, 0.8472], ["H", 0.0663, 0.7506, 0.8773], ["H", 0.1824, 0.5344, 0.9126], ["H", 0.6876, 0.3807, 0.8192]]}, "definitions": "The barrier for holes is the channel's valence edge less the insulator's, and that for electrons is the insulator's conduction edge less the channel's. By our own rule, the glass's valence edge passes over one filled level for every 20 anions, which in oxides usually puts it 0.2 to 0.7 eV under the highest, and with nitrogen can put it further. Its conduction edge passes over up to as many empty levels that are spread over fewer than ten atoms.", "run_times": ["r²SCAN and HSE06 on the channel in our DFT code, 2 runs (3 to 12 atoms): 24 to 45 s each on 16 vCPUs (AMD EPYC, Intel Xeon).", "melt, quench and vibrations of the glass with PET-MAD, 6 runs (143 atoms): 4,485 to 5,767 s each on 4 vCPUs (AMD EPYC).", "r²SCAN relaxation of the glass in our DFT code, 6 runs (143 atoms): 129 to 551 s each on 16 vCPUs (AMD EPYC, Intel Xeon).", "levels of the glass in our DFT code, once with HSE06 and twice with dielectric-dependent PBE0, 6 runs (143 atoms): 207 to 788 s each on 16 vCPUs (AMD EPYC, Intel Xeon).", "melt and quench of the film with PET-MAD, 16 runs (180 atoms): 1,360 to 6,644 s each on 4 vCPUs (AMD EPYC, Intel Xeon).", "relaxation of the sheet on the film with PET-MAD and D3, 16 runs (216 atoms): 603 to 1,295 s each on 4 vCPUs (AMD EPYC).", "r²SCAN+rVV10 relaxation of the stack in our DFT code, 16 runs (216 atoms): 62 to 134 s each on 16 vCPUs (AMD EPYC, Intel Xeon)."]}